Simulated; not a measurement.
{"formula": "K3AcSb2O6", "space_group": "P-3m1", "property": "electric field gradients and quadrupole couplings", "method": {"name": "r²SCAN", "program": "dft", "known_error": "In our tests on 74 crystals, 83 quadrupole couplings of various elements lay typically 10% from the measured ones, and within 25% four times in five, though small ones can be far off."}, "notes": ["The gradients are for atoms at rest. Vzz is the tensor's principal value of largest size. A coupling is the size of eQVzz/h, for the isotope's tabulated quadrupole moment Q (Stone, IAEA, INDC(NDS)-0833, 2021). A site's number counts its element's sites in the structure's order.", "Spin–orbit coupling is left out, which can move the gradients at and beside Sb. In our tests it moved some heavy elements' by next to nothing, and Bi's in Bi₂Se₃ by over half.", "We haven't compared a gradient at Ac with measurement, so the known error doesn't cover it.", "The remaining notes are on the crystal's structure and ground state.", "The gap in r²SCAN is typically 20 to 30% too narrow, by our tests."], "values": {"sites": {"K1": {"Vzz_1e21_V_per_m2": -2.04, "asymmetry": 0.0, "isotope": "39K", "quadrupole_coupling_size_MHz": 2.97, "highest_NQR_line_MHz": 1.48}, "K2": {"Vzz_1e21_V_per_m2": -0.34, "asymmetry": 0.0, "isotope": "39K", "quadrupole_coupling_size_MHz": 0.492, "highest_NQR_line_MHz": 0.246}, "Ac": {"Vzz_1e21_V_per_m2": -11.0, "asymmetry": 0.0}, "Sb": {"Vzz_1e21_V_per_m2": -31.8, "asymmetry": 0.0, "Vzz_axis": "along c", "isotope": "121Sb", "quadrupole_coupling_size_MHz": 418, "highest_NQR_line_MHz": 125}, "O": {"Vzz_1e21_V_per_m2": 6.77, "asymmetry": 0.18, "isotope": "17O", "quadrupole_coupling_size_MHz": 4.19, "highest_NQR_line_MHz": 1.25}}}, "structure": {"cell": {"a": 6.312, "c": 7.227}, "sites": [["K", "1a", 0, 0, 0], ["K", "2d", "1/3", "2/3", 0.3602], ["Ac", "1b", 0, 0, 0.5], ["Sb", "2d", "1/3", "2/3", 0.8383], ["O", "6i", 0.1797, 0.8203, 0.7053]], "relaxed_in": "r²SCAN", "starting_structure": "a calculated one from the Alexandria database"}, "ground_state": {"method": "r²SCAN", "program": "dft", "energy_above_hull_meV_per_atom": 0, "magnetic_order": "none"}, "notes_on_the_results": {"notes": ["By Löwdin's projections, Sb's p orbital along the axis of Vzz holds 1.02 electrons, and the two across it 0.59 each on average. These counts move charge from anions to cations, so they compare only between sites with like neighbours, and to about 0.03 electron. In our tests such counts followed large changes of a gradient, but not always those of about 10%."]}, "run_times": {"this_property": ["r²SCAN single point with electric field gradients (12 atoms, 144 k-points): 27 s on 4 vCPUs (Intel Xeon).", "r²SCAN single point (12 atoms, 144 k-points): 35 s on 4 vCPUs (Intel Xeon).", "Together these used 4.1 vCPU-minutes."]}}